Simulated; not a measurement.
{"formula": "Zr3MnRh2", "space_group": "Cmmm", "property": "magnetic ground state among collinear orders", "method": {"name": "r²SCAN", "program": "dft", "known_error": "On metals of V to Ni other than oxides and halides in our tests, it told rightly whether a magnet has a net moment or is an antiferromagnet in 82 of 96, made strong magnets' net moments 14% too large on average, and gave moments to 13 of 22 that have no magnetic order. Its competing phases and elements may have used any of our builds. Put on one zero, their energies agreed within 0.13 meV per atom in nine of ten, but about one magnetic run in fifty ended in another state."}, "notes": ["The moments are spins alone, and a site's is that within a sphere whose radius is about 0.4 of its atom's shortest bond.", "A label such as Zr1 counts that element's sites, in the structure's order.", "Moments that are too large can reverse the polarisation's sign, as they do in iron.", "In our tests r²SCAN made most magnetic metals' net moments too large, a few by over half. A weak moment can be several times too large, and even a large one may not be real."], "caution": "Some of these results are doubtful; see the notes after them.", "values": {"magnetic_order": "ferromagnetic", "kind_of_order_is_decided_in_this_method": true, "net_moment_μB_per_formula_unit": 2.37, "magnetisation_T": 0.26, "site_moments_μB": {"Zr1": -0.16, "Zr2": -0.26, "Mn": 3.3, "Rh1": 0.34, "Rh3": 0.07}, "spin_polarisation_at_fermi_level_percent": -10, "list_of_orders": [{"order": "parallel spins", "energy_meV_per_magnetic_atom": 0}, {"order": "spins opposed in none of the Mn–Mn pairs at 3.03 Å, none at 5.01 Å and all at 6.67 Å", "energy_meV_per_magnetic_atom": 35}, {"order": "spins opposed in none of the Mn–Mn pairs at 3.03 Å, all at 5.01 Å and all at 6.67 Å", "energy_meV_per_magnetic_atom": 110}, {"order": "spins opposed in half of the Mn–Mn pairs at 3.03 Å, none at 5.01 Å and all at 6.67 Å", "energy_meV_per_magnetic_atom": 278}, {"order": "spins opposed in all of the Mn–Mn pairs at 3.03 Å, none at 5.01 Å and all at 6.67 Å", "energy_meV_per_magnetic_atom": 415}]}, "structure": {"cell": {"a": 4.598, "b": 13.97, "c": 6.666}, "sites": [["Zr", "4k", 0, 0, 0.2496], ["Zr", "8n", 0, 0.3347, 0.2537], ["Mn", "4i", 0, 0.1792, 0], ["Rh", "2b", 0.5, 0, 0], ["Rh", "2c", 0.5, 0, 0.5], ["Rh", "4j", 0, 0.1644, 0.5]], "relaxed_in": "r²SCAN", "starting_structure": "a calculated one from the Alexandria database"}, "ground_state": {"method": "r²SCAN", "program": "dft", "energy_above_hull_meV_per_atom": 72}, "notes_on_the_results": {"notes": ["By their coarse meshes of k-points, the list's energies can be several meV off.", "The polarisation is averaged over about 0.1 eV, and is negative since it favours the minority spin.", "The opposed moments on Zr are too small to count in the order's name, and over 0.5 μB they would make it ferrimagnetic.", "This is the lowest state found from 21 collinear starts. The list's distances and energies, per Mn, are from rougher runs with fewer k-points, on one structure close to the final one. With the two compared states relaxed and with the full k-points, the best other state lies 15.9 meV per Mn higher. The list leaves out further states, from +439 up.", "The best other state has relaxed into a structure that differs from the ground state's by a strain of up to 2.0% and shifts of up to 0.03 Å. A start with parallel spins that is relaxed from there reaches no clearly lower form."]}}